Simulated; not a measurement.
{"formula": "RaIn2I8", "space_group": "C2/m", "property": "electric field gradients and quadrupole couplings", "method": {"name": "r²SCAN+rVV10", "program": "dft", "known_error": "In our tests on 74 crystals, 83 quadrupole couplings of various elements lay typically 10% from the measured ones, and within 25% four times in five, though small ones can be far off."}, "notes": ["The gradients are for atoms at rest. Vzz is the tensor's principal value of largest size. A coupling is the size of eQVzz/h, for the isotope's tabulated quadrupole moment Q (Stone, IAEA, INDC(NDS)-0833, 2021). A site's number counts its element's sites in the structure's order.", "Spin–orbit coupling is left out, which can move the gradients at and beside In and I. In our tests it moved some heavy elements' by next to nothing, and Bi's in Bi₂Se₃ by over half.", "We haven't compared a gradient at Ra with measurement, so the known error doesn't cover it.", "The remaining notes are on the crystal's structure and ground state.", "Nearly all the compounds of Ra from which the hull is built are copies of like elements' compounds, so a missing competing phase is likelier than usual.", "The gap of a halide in r²SCAN+rVV10 is typically 25 to 35% too narrow, by our tests.", "With spin–orbit coupling a gap in r²SCAN+rVV10 is usually too narrow, so it needn't be nearer the real one than the gap without."], "caution": "The crystal's structure or ground state is in some doubt; see the notes after the results.", "structure": {"cell": {"a": 15.244, "b": 8.268, "c": 8.663, "beta": 107.96}, "sites": [["Ra", "2a", 0, 0, 0], ["In", "4i", 0.2034, 0, 0.6884], ["I", "4i", 0.1862, 0, 0.3623], ["I", "4i", 0.3905, 0, 0.8152], ["I", "8j", 0.1145, 0.2547, 0.7756]], "relaxed_in": "r²SCAN+rVV10", "starting_structure": "a guess, made by putting other elements into another crystal's structure, with its cell estimated from like compounds, by learned potentials and a fit to DFT's volumes"}, "values": {"sites": {"Ra": {"Vzz_1e21_V_per_m2": -14.6, "asymmetry": 0.56}, "In": {"Vzz_1e21_V_per_m2": -4.96, "asymmetry": 0.48, "isotope": "115In", "quadrupole_coupling_size_MHz": 92.5, "highest_NQR_line_MHz": 15.1}, "I1": {"Vzz_1e21_V_per_m2": 52.2, "asymmetry": 0.05, "Vzz_axis": "towards a neighbouring In", "isotope": "127I", "quadrupole_coupling_size_MHz": 868, "highest_NQR_line_MHz": 260}, "I2": {"Vzz_1e21_V_per_m2": 60.3, "asymmetry": 0.18, "Vzz_axis": "towards a neighbouring In", "isotope": "127I", "quadrupole_coupling_size_MHz": 1004, "highest_NQR_line_MHz": 299}, "I3": {"Vzz_1e21_V_per_m2": 52.7, "asymmetry": 0.2, "Vzz_axis": "towards a neighbouring In", "isotope": "127I", "quadrupole_coupling_size_MHz": 877, "highest_NQR_line_MHz": 261}}}, "ground_state": {"method": "r²SCAN+rVV10", "program": "dft", "energy_above_hull_meV_per_atom": 51, "magnetic_order": "none"}, "notes_on_the_results": {"notes": ["By Löwdin's projections, I1's p orbital along the axis of Vzz holds 1.52 electrons, and the two across it 1.88 each on average; I2's p orbital along the axis of Vzz holds 1.48 electrons, and the two across it 1.90 each on average; I3's p orbital along the axis of Vzz holds 1.50 electrons, and the two across it 1.87 each on average. These counts move charge from anions to cations, so they compare only between sites with like neighbours, and to about 0.03 electron. In our tests such counts followed large changes of a gradient, but not always those of about 10%.", "The remaining notes are on the crystal's structure and ground state.", "The crystal's relaxation moved far from the starting structure."]}, "run_times": {"this_property": ["r²SCAN+rVV10 single point with electric field gradients (11 atoms, 96 k-points): 26 s on 16 vCPUs (Intel Xeon).", "r²SCAN+rVV10 single point (11 atoms, 96 k-points): 27 s on 16 vCPUs (Intel Xeon).", "Together these used 14 vCPU-minutes."]}}